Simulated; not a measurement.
{"formula": "KIr(HF2)F4", "space_group": "P1", "property": "a calculation that gave no result", "of": {"calculation": "magnetocrystalline anisotropy", "settings": {"functional": "r2SCAN", "self-consistent": false}}, "method": {"name": "magnetocrystalline anisotropy, for the crystal as relaxed in r²SCAN", "program": "dft"}, "notes": ["The remaining notes are on the crystal's structure and ground state.", "With spin–orbit coupling a gap in r²SCAN is usually too narrow, so it needn't be nearer the real one than the gap without.", "The magnetic orders were compared without spin–orbit coupling, which is strong on Ir, and can change which is lowest.", "r²SCAN can choose the wrong magnetic order, or give one to a crystal that really has none."], "caution": "The crystal's structure or ground state is in some doubt; see the notes after the results.", "structure": {"cell": {"a": 5.006, "b": 5.476, "c": 5.393, "alpha": 91.67, "beta": 95.72, "gamma": 118.59}, "sites": [["K", "1a", 0, 0, 0], ["Ir", "1a", 0.8174, 0.3827, 0.5447], ["H", "1a", 0.3195, 0.8748, 0.5397], ["F", "1a", 0.1442, 0.711, 0.3981], ["F", "1a", 0.4952, 0.0538, 0.6903], ["F", "1a", 0.5778, 0.2533, 0.2212], ["F", "1a", 0.6341, 0.6053, 0.627], ["F", "1a", 1.0064, 0.1591, 0.4742], ["F", "1a", 1.062, 0.5101, 0.8673]], "relaxed_in": "r²SCAN", "starting_structure": "a calculated one from the Alexandria database"}, "ground_state": {"method": "r²SCAN", "program": "dft", "energy_above_hull_meV_per_atom": 27, "magnetic_order": "ferromagnetic", "kind_of_order_is_decided_in_this_method": false}, "notes_on_the_results": {"notes": ["The anisotropy is not settled, since second variation couldn't be solved, and self-consistent runs alone aren't made for an order of so low a symmetry. The finest k-mesh has 140 points, with a smearing of 0.05 eV.", "The remaining notes are on the crystal's structure and ground state.", "The crystal's relaxation moved far from the starting structure.", "The magnetic order is undecided, since the lowest states are too close to rank with confidence.", "The gap depends on the order: in r²SCAN and on the same k-points, another state, with opposed spins and no net moment, has a gap that is 0.08 eV wider.", "Without a U, the gap in r²SCAN of a compound with moments on an open d shell can be several times too narrow."]}, "run_times": {"this_calculation": ["r²SCAN single point with force-theorem magnetic anisotropy, stopped by an error (9 atoms, 140 k-points, spin-polarised): 39 s on 16 vCPUs (Intel Xeon).", "r²SCAN single point (9 atoms, 140 k-points, spin-polarised): 28 s on 16 vCPUs (Intel Xeon).", "pymatgen, Ewald sums of magnetic dipoles: 1 s on 4 vCPUs (AMD EPYC).", "Together these used 18 vCPU-minutes."]}}